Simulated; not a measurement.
{"material": "amorphous Zr₂Al₂O₇", "defect": "Cr in place of Al", "method": "These results are calculated by density functional theory, in the hybrid HSE06 unless a key names another functional. The film is modelled by 6 periodic cells, with no surface, which were chosen from 8 for a low energy and a wide gap. First the learned potential PET-MAD-S 1.6 quenched them from the melt at about 60 K/ps, with springs to keep hot anions from pairing. r²SCAN then aged each by keeping whichever of over 100 local disturbances lowered it, and r²SCAN+rVV10 relaxed it to zero stress. Plain r²SCAN then relaxed its atoms once more. Each site is a random Al atom of a cell. The film only relaxes about the defect, and isn't melted or annealed with it, so an impurity that was there during growth may be bonded otherwise. Our plane-wave PAW DFT code relaxed each charge at fixed volume and spin, first in r²SCAN (500 eV) from distorted starts and from the neighbouring charges' structures, and then in HSE06 (450 eV) from the best of those, and at some sites also from the bond that two holes make in the cell with nothing added, at Γ. Spin–orbit coupling and zero-point motion are left out. Charged cells have Kumagai and Oba's correction, and vertical levels that of Gake et al., both in our own code, with the film's dielectric constants from perturbation theory in r²SCAN, at Γ in one to three of its cells. A carrier that is trapped away from the defect gets a point charge of its own, even in a neutral cell. Where such a neutral has one pair and no spin, the defect's point charge is shifted by the dipole of the ions' moves. With a distant carrier the correction is rough, and can be off by more than the error stated below.", "known_error": "In our tests, mostly on vacancies, H and main-group guests in oxides and nitrides, a site's thermodynamic level in HSE06 moved by 0.05 eV in VASP at the same structures (root mean square), by 0.2 in a cell four times as large, and by 0.2 with 60% more starts, which moved a mean of six sites by 0.1. Most hardly moved, and a few by 1 eV or more. Those starts moved HSE06's vertical levels by 0.4 eV, and formation energies in both HSE06 and r²SCAN by 0.2, apart from two sites in Si₃N₄. Where we compared them, HSE06's gaps of such cells lay from about 1.5 eV under measured ones (SiO₂ and AlN) to about 1 over (Nb₂O₅), so whether a level near an edge is in a real film's gap isn't settled.", "check_against_measurements": "In HSE06, eleven vertical levels in amorphous oxides were 0.9 eV from measured absorption, photoemission and detrapping energies (root mean square), which misses our bar of 0.6, though an absorption also has the attraction that these leave out. The error in a change was 1.2 eV, against 2.1 for predicting none. HSE06's thermodynamic levels in two silicate glasses failed against redox potentials in melts: under 80% of pairs were in order, and changes were worse than predicting none. A melt compensates each charge and these cells don't, and the errors follow the defect's charge, by about 1 eV for each unit.", "definitions": "A level is the Fermi level at which two relaxed charges are equal in energy, whatever barrier lies between them. A vertical level keeps the atoms of its first charge, and has no attraction between electron and hole. Each method's edges are its own highest filled and lowest empty levels of the same cell with nothing added. They can be tail states, and they and the film's own traps can lie on the miscoordinated atoms that a fast quench leaves. U is the level at which a charge gains an electron less that at which it loses one. It is given only at sites where every carrier is on or beside the defect, and the spin on the Cr changes in both steps with no bond between anions made or broken, so its mean needn't be the difference of the mean levels. A carrier counts as spread if under about half of it lies in a sphere of 15 atoms' volume. So small a cell can't hold a shallow, hydrogen-like state. A state with no unpaired electron is spin-restricted. Some vertical levels' final states were also tried with two unpaired electrons, of parallel or opposed spins, and the lowest that is on or beside the defect counts. Each method has its own state of each charge, which is the lowest that it found before any correction, except that one with a spread carrier has to be 0.7 eV lower to count, and one with a carrier trapped elsewhere 0.5 eV. Charges that weren't tried can be lower, as the film itself can trap further carriers. A bond is any contact within 0.45 Å of the covalent radii's sum that no third atom bridges at over 80°. But two cations, or two anions, that have two N or O neighbours in common count as bonded only if they share a filled orbital near the gap. Formation energies have the Fermi level at the method's own valence edge, and exchange atoms with bcc Cr and fcc Al. They leave out what the glass itself gained, where undoing the defect shows a gain. If the Cr held all the change, its formal valence would be the charge plus 3. An atom's spin or share is that in its Voronoi cell. Where a state lists contacts between the film's cations, two that have an N or O neighbour in common appear only if they share a filled orbital near the gap. A real bond can be missing from that list.", "charges_tried": ["+3", "+2", "+1", "0", "−1"], "site": "2 of 6", "place_angstrom": [2.32, 9.44, 0.17], "bonds_of_the_Al_that_was_there_in_r2scan": "O at 1.79, O at 1.84, O at 1.86, O at 1.86, O at 1.90 Å", "the_host_cells_atoms_by_number_of_bonds_in_r2scan": {"Al": {"4": 7, "5": 10, "6": 3}, "O": {"2": 1, "3": 44, "4": 24, "5": 1}, "Zr": {"5": 1, "6": 4, "7": 10, "8": 5}}, "structure_before_relaxing_made_from_the_r2scan_host": {"lattice_angstrom": [[10.906, -0.056, -0.169], [-0.057, 10.584, 0.031], [-0.17, 0.031, 10.558]], "positions_angstrom": {"Al1": [3.55, 3.93, 9.39], "Al2": [6.1, 5.06, 1.66], "Al3": [6.37, 8.73, 8.16], "Al4": [2.34, 6.41, 5.36], "Al5": [7.37, 2.56, -0.12], "Al6": [3.26, 8.27, 7.89], "Al7": [9.19, 10.02, 7.3], "Al8": [7.34, 7.09, 10.39], "Al9": [6.21, 3.18, 7.43], "Al10": [3.85, 9.82, 2.45], "Al11": [1.69, 1.82, 9.35], "Al12": [5.55, 7.2, 3.31], "Al13": [10.15, 10.46, 10.35], "Al14": [8.52, 5.2, 7.94], "Al15": [10.39, 1.71, 5.35], "Al16": [9.75, 10.48, 2.83], "Al17": [3.51, 9.02, 5.2], "Al18": [0.51, 7.87, 9.12], "Al19": [1.7, 11.08, 6.83], "O20": [8.63, 7.05, 11.61], "O21": [9.28, 9.27, 5.56], "O22": [7.06, 4.76, 7.01], "O23": [3.32, 0.02, 4.25], "O24": [10.43, 8.75, 7.73], "O25": [4.67, 5.93, 2.3], "O26": [8.99, 6.41, 6.73], "O27": [6.18, 1.02, -0.25], "O28": [7.41, 1.8, 1.68], "O29": [6.36, 7.21, 7.3], "O30": [5.49, 0.22, 2.3], "O31": [6.04, 6.27, 0.26], "O32": [1.94, 3.55, 8.69], "O33": [9.99, 4.17, 8.03], "O34": [9.24, 3.93, 2.27], "O35": [2.39, 9.46, 6.8], "O36": [4.09, 9.04, 0.71], "O37": [6.7, 1.2, 4.71], "O38": [6.93, 7.88, 4.49], "O39": [4.21, 8.38, 3.57], "O40": [0.64, 4.02, 0.69], "O41": [9.15, 10.62, 1.08], "O42": [0.5, 9.16, -0.08], "O43": [4.7, 9.33, 8.39], "O44": [0.96, 0.86, 5.25], "O45": [6.14, 3.69, 0.49], "O46": [4.06, 6.75, 8.67], "O47": [0.84, 3.34, 3.15], "O48": [7.54, 2.78, 8.6], "O49": [1.65, 8.02, 4.74], "O50": [10.92, 3.38, 5.59], "O51": [9.26, 1.2, 6.61], "O52": [9.32, 6.59, 4.29], "O53": [0.67, 1.4, 7.9], "O54": [0.88, 6.72, 7.64], "O55": [3.35, 5.02, 0.09], "O56": [2.49, 0.24, 9.57], "O57": [-0.05, 6.53, 10.08], "O58": [3.41, 3.38, 2.35], "O59": [6.54, 8.3, 1.95], "O60": [11.32, 0.77, 2.28], "O61": [11.07, 1.51, 10.19], "O62": [7.11, 5.95, 2.95], "O63": [2.27, 8.2, 9.41], "O64": [4.89, 4.11, 8.3], "O65": [5.38, 5.88, 4.95], "O66": [2.07, 9.42, 2.02], "O67": [2.35, 6.92, 1.37], "O68": [2.64, 5.55, 3.83], "O69": [3.66, 2.33, 10.12], "O70": [8.97, 2.99, 10.47], "O71": [9.2, 0.17, 8.93], "O72": [9.46, 1.5, 3.8], "O73": [3.62, 7.45, 6.23], "O74": [7.02, 8.71, 9.83], "O75": [3.27, 2.56, 4.76], "O76": [5.43, 3.31, 5.74], "O77": [3.28, 1.29, 7.22], "O78": [8.42, 4.11, 4.71], "O79": [0.2, 5.95, 2.46], "O80": [8.19, 5.76, 9.53], "O81": [10.3, 8.76, 2.85], "O82": [5.84, 3.52, 2.98], "O83": [8.05, 9.89, 3.18], "O84": [5.15, 9.82, 5.7], "O85": [5.7, 1.45, 7.48], "O86": [7.44, 9.72, 7.21], "O87": [2.92, 5.02, 6.4], "O88": [0.59, 5.84, 5.43], "O89": [3.26, 0.96, 1.84], "Zr90": [4.24, 4.26, 4.19], "Zr91": [4.08, 6.97, 0.2], "Zr92": [8.42, 7.77, 2.87], "Zr93": [4.92, 5.83, 7.11], "Zr94": [7.63, 2.58, 3.56], "Zr95": [2.12, 1.52, 3.42], "Zr96": [1.18, 7.86, 2.78], "Zr97": [10.49, 2.47, 1.46], "Zr98": [7.51, 5.91, 5.24], "Zr99": [4.69, 1.32, 5.65], "Zr100": [6.97, 10.15, 1.22], "Zr101": [7.13, 9.82, 5.18], "Zr102": [10.48, 7.59, 5.98], "Zr103": [9.57, 2.16, 8.51], "Zr104": [4.47, 0.68, 8.89], "Zr105": [0.96, 4.65, 7.22], "Zr106": [4.93, 2.12, 1.46], "Zr107": [10.36, 4.63, 3.93], "Zr108": [2.13, 4.92, 1.82], "Zr109": [9.77, 5.38, 10.95], "Cr110": [2.32, 9.44, 0.17]}}, "gap_in_hse06_ev": 5.45, "gap_in_r2scan_ev": 4.21, "levels": [{"charges": "+3/+2", "above_valence_edge_in_hse06_ev": 1.0, "below_conduction_edge_in_hse06_ev": 4.45, "above_valence_edge_in_r2scan_ev": -0.48, "notes_on_hse06": ["Here a carrier lies mainly on the film's atoms beyond the defect's first neighbours at charge +3, in a trap that the film has anyway or that the defect made."]}, {"charges": "+2/+1", "above_valence_edge_in_hse06_ev": 0.96, "below_conduction_edge_in_hse06_ev": 4.48, "above_valence_edge_in_r2scan_ev": 0.65}, {"charges": "+1/0", "above_valence_edge_in_hse06_ev": 1.8, "below_conduction_edge_in_hse06_ev": 3.64, "above_valence_edge_in_r2scan_ev": 1.33}, {"charges": "0/−1", "above_valence_edge_in_hse06_ev": 3.94, "below_conduction_edge_in_hse06_ev": 1.51, "above_valence_edge_in_r2scan_ev": 3.49}, {"charges": "+3/+1", "above_valence_edge_in_hse06_ev": 0.98, "below_conduction_edge_in_hse06_ev": 4.47, "above_valence_edge_in_r2scan_ev": 0.09, "notes_on_hse06": ["Here a carrier lies mainly on the film's atoms beyond the defect's first neighbours at charge +3, in a trap that the film has anyway or that the defect made."]}], "vertical_levels": [{"from_charge": "+2", "to_charge": "+1", "above_valence_edge_in_hse06_ev": 2.19, "below_conduction_edge_in_hse06_ev": 3.26}, {"from_charge": "+1", "to_charge": "+2", "above_valence_edge_in_hse06_ev": -0.17, "below_conduction_edge_in_hse06_ev": 5.61, "notes_on_hse06": ["Here it lies within the valence band."]}, {"from_charge": "+1", "to_charge": "0", "above_valence_edge_in_hse06_ev": 3.33, "below_conduction_edge_in_hse06_ev": 2.11}, {"from_charge": "0", "to_charge": "+1", "above_valence_edge_in_hse06_ev": 0.57, "below_conduction_edge_in_hse06_ev": 4.88}, {"from_charge": "−1", "to_charge": "0", "above_valence_edge_in_hse06_ev": 2.1, "below_conduction_edge_in_hse06_ev": 3.35}], "u_by_charge_in_hse06_ev": {"+1": 0.84, "0": 2.14}, "states_in_hse06": [{"charge": "+3", "unpaired_electrons": 2, "carriers": "some trapped elsewhere in the film", "lowest_of_the_charges_tried_at_fermi_levels": "below 0.98 eV", "formation_energy_in_r2scan_ev": 1.05, "correction_included_in_hse06_ev": 1.22, "bonds_of_the_added_Cr": "O at 1.75, O at 1.82, O at 1.87, O at 1.88, O at 1.93 Å", "new_bonds_between_anions": ["O29–O46 at 1.45 Å"], "atoms_with_most_spin": [{"atom": "Cr110", "spin": 1.95}], "trapped_pairs": [{"what": "two holes, in a new bond", "mainly_on": [{"atom": "O29", "from_the_added_atom_angstrom": 5.0, "bonds": "O at 1.45, Al at 1.85, Zr at 2.17 Å"}, {"atom": "O46", "from_the_added_atom_angstrom": 3.9, "bonds": "O at 1.45, Al at 2.00, Zr at 2.22, Zr at 2.36 Å"}]}], "other_minima": [{"uncorrected_energy_over_this_in_hse06_ev": 0.53, "unpaired_electrons": 2}, {"uncorrected_energy_over_this_in_hse06_ev": 1.2, "unpaired_electrons": 0, "carriers": "on or beside the defect"}, {"uncorrected_energy_over_this_in_hse06_ev": 1.55, "unpaired_electrons": 0, "carriers": "on or beside the defect"}], "unpaired_electrons_tried_in_either_method": [0, 2], "starts": {"HSE06": 4, "r²SCAN": 16}, "largest_force_ev_per_angstrom": 0.04, "relaxed_positions_of_atoms_that_moved_over_0.15_angstrom": {"Al3": [6.32, 8.94, 8.43], "Al6": [3.33, 8.45, 7.86], "Al14": [8.37, 4.98, 8.01], "O22": [6.84, 4.96, 6.99], "O26": [8.85, 6.26, 6.75], "O29": [5.79, 7.19, 8.13], "O43": [4.67, 9.53, 8.46], "O46": [4.46, 7.02, 8.69], "O48": [7.56, 3.12, 8.52], "O49": [1.8, 8.03, 4.66], "O55": [3.34, 5.2, -0.02], "O57": [0.08, 6.55, 10.22], "O58": [3.5, 3.53, 2.2], "O70": [8.96, 2.84, 10.42], "O74": [7.04, 8.79, 10.01], "O75": [3.34, 2.53, 4.61], "O86": [7.4, 9.52, 7.25], "Zr91": [4.24, 6.99, 0.46], "Zr93": [4.77, 5.69, 6.94], "Zr98": [7.52, 5.74, 5.12], "Zr102": [10.29, 7.46, 6.08], "Zr104": [4.5, 0.89, 8.85]}}, {"charge": "+2", "unpaired_electrons": 1, "carriers": "on or beside the defect", "formation_energy_in_r2scan_ev": 0.58, "correction_included_in_hse06_ev": 0.64, "bonds_of_the_added_Cr": "O at 1.63, O at 1.79, O at 1.79, O at 1.81, O at 1.86 Å", "atoms_with_most_spin": [{"atom": "Cr110", "spin": 1.09}], "other_minima": [{"uncorrected_energy_over_this_in_hse06_ev": 0.64, "unpaired_electrons": 3}, {"uncorrected_energy_over_this_in_hse06_ev": 1.54, "unpaired_electrons": 1, "carriers": "some trapped elsewhere in the film"}], "unpaired_electrons_tried_in_either_method": [1, 3], "starts": {"HSE06": 3, "r²SCAN": 14}, "largest_force_ev_per_angstrom": 0.018, "relaxed_positions_of_atoms_that_moved_over_0.15_angstrom": {"O29": [6.29, 7.24, 7.45], "O49": [1.78, 8.03, 4.65], "O56": [2.44, 0.2, 9.72], "O69": [3.54, 2.27, 10.0], "Zr104": [4.57, 0.76, 8.8]}}, {"charge": "+1", "unpaired_electrons": 2, "carriers": "on or beside the defect", "lowest_of_the_charges_tried_at_fermi_levels": "above 0.98 eV and below 1.80 eV", "formation_energy_in_r2scan_ev": 1.22, "correction_included_in_hse06_ev": 0.2, "bonds_of_the_added_Cr": "O at 1.75, O at 1.81, O at 1.82, O at 1.91, O at 1.93 Å", "atoms_with_most_spin": [{"atom": "Cr110", "spin": 1.94}], "other_minima": [{"uncorrected_energy_over_this_in_hse06_ev": 0.09, "unpaired_electrons": 2}], "unpaired_electrons_tried_in_either_method": [0, 2], "starts": {"HSE06": 2, "r²SCAN": 9}, "largest_force_ev_per_angstrom": 0.013}, {"charge": "0", "unpaired_electrons": 3, "carriers": "on or beside the defect", "lowest_of_the_charges_tried_at_fermi_levels": "above 1.80 eV and below 3.94 eV", "formation_energy_in_r2scan_ev": 2.55, "bonds_of_the_added_Cr": "O at 1.95, O at 1.96, O at 1.98, O at 1.98, O at 2.01, O at 2.21 Å", "atoms_with_most_spin": [{"atom": "Cr110", "spin": 2.81}], "unpaired_electrons_tried_in_either_method": [1, 3], "starts": {"HSE06": 1, "r²SCAN": 10}, "largest_force_ev_per_angstrom": 0.039, "relaxed_positions_of_atoms_that_moved_over_0.15_angstrom": {"Al4": [2.2, 6.36, 5.51], "Al6": [2.95, 8.15, 7.84], "Al10": [3.93, 9.77, 2.56], "Al15": [10.37, 1.53, 5.25], "Al17": [3.7, 9.07, 5.29], "Al18": [0.56, 8.08, 9.19], "O25": [4.63, 5.78, 2.53], "O29": [6.28, 7.19, 7.57], "O32": [2.02, 3.67, 8.81], "O35": [2.5, 9.55, 6.69], "O36": [4.22, 9.07, 0.84], "O42": [0.51, 9.31, -0.03], "O46": [3.82, 6.7, 8.66], "O49": [1.3, 7.81, 4.82], "O50": [10.93, 3.19, 5.37], "O53": [0.81, 1.81, 7.7], "O54": [1.27, 7.32, 7.57], "O55": [3.46, 5.03, 0.22], "O56": [2.44, 0.32, 9.28], "O57": [-0.07, 6.64, 9.96], "O63": [2.33, 8.35, 9.61], "O66": [2.15, 9.31, 2.26], "O68": [2.49, 5.5, 3.92], "O77": [3.36, 1.41, 7.1], "O88": [0.48, 5.65, 5.8], "O89": [3.17, 0.82, 1.64], "Zr91": [3.94, 7.07, 0.14], "Zr105": [1.06, 4.09, 7.06], "Cr110": [2.43, 9.77, 0.36]}}, {"charge": "−1", "unpaired_electrons": 4, "carriers": "on or beside the defect", "lowest_of_the_charges_tried_at_fermi_levels": "above 3.94 eV", "formation_energy_in_r2scan_ev": 6.04, "correction_included_in_hse06_ev": -0.01, "bonds_of_the_added_Cr": "O at 2.00, O at 2.01, O at 2.02, O at 2.11, O at 2.46 Å", "atoms_with_most_spin": [{"atom": "Cr110", "spin": 3.66}], "other_minima": [{"uncorrected_energy_over_this_in_hse06_ev": 0.29, "unpaired_electrons": 4}, {"uncorrected_energy_over_this_in_hse06_ev": 0.83, "unpaired_electrons": 2, "carriers": "some trapped elsewhere in the film"}], "unpaired_electrons_tried_in_either_method": [0, 2, 4], "starts": {"HSE06": 3, "r²SCAN": 14}, "largest_force_ev_per_angstrom": 0.039, "relaxed_positions_of_atoms_that_moved_over_0.15_angstrom": {"Al4": [2.16, 6.3, 5.47], "Al6": [2.82, 8.0, 7.76], "Al10": [3.93, 9.79, 2.6], "Al11": [1.69, 2.01, 9.33], "Al15": [10.39, 1.48, 5.32], "Al17": [3.75, 9.03, 5.34], "Al18": [0.51, 8.02, 9.16], "Al19": [1.83, 11.07, 7.05], "O23": [3.5, 0.0, 4.35], "O25": [4.66, 5.87, 2.51], "O29": [6.24, 7.2, 7.57], "O32": [2.01, 3.72, 8.79], "O33": [9.98, 4.17, 7.87], "O34": [9.28, 3.77, 2.33], "O35": [2.57, 9.47, 6.73], "O36": [4.15, 9.05, 0.91], "O39": [4.31, 8.37, 3.71], "O42": [0.36, 9.16, 0.0], "O43": [4.73, 9.43, 8.58], "O44": [1.0, 0.66, 5.38], "O46": [3.83, 6.69, 8.59], "O47": [0.95, 3.28, 3.02], "O49": [1.26, 7.77, 4.8], "O50": [10.97, 3.14, 5.31], "O53": [0.68, 1.96, 7.73], "O54": [1.2, 7.18, 7.5], "O56": [2.29, 0.39, 8.92], "O57": [-0.1, 6.55, 9.88], "O58": [3.57, 3.55, 2.19], "O66": [2.09, 9.51, 2.53], "O68": [2.49, 5.51, 3.86], "O72": [9.45, 1.32, 3.81], "O73": [3.56, 7.35, 6.14], "O75": [3.34, 2.48, 4.46], "O77": [3.35, 1.46, 6.99], "O84": [5.3, 9.83, 5.79], "O87": [2.87, 4.87, 6.35], "O88": [0.44, 5.61, 5.72], "Zr91": [3.94, 7.14, 0.08], "Zr95": [2.05, 1.2, 3.5], "Zr104": [4.41, 0.73, 8.76], "Zr105": [1.03, 4.08, 7.05], "Cr110": [2.27, 9.58, 0.43]}}]}